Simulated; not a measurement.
{"formula": "YScIrCu", "space_group": "F-43m", "property": "optical response and colour of a metal", "method": {"name": "r²SCAN", "program": "dft", "known_error": "In our tests on 21 metals, its reflectance near 633 nm missed the measured one by 4 percentage points in the median, but by 19 to 28 in copper, TiN and AuAl₂, and in an earlier test by 38 in VN."}, "notes": ["The spectrum is that of independent particles, without local fields or spin–orbit coupling. The free electrons' damping isn't calculated, but taken as 0.1 eV. The transitions between bands are smeared by 0.1 eV, and their lifetimes, which would smooth peaks and dips, are left out.", "A reflectance is a flat surface's at normal incidence, and the colour is that of its mirror reflection in daylight. They and ε are means over polarisations. The film is free-standing and has that mean ε, and the sunlight is AM1.5G. The sphere is far smaller than the wavelength, and a value for a range is a mean over photon energy.", "r²SCAN puts the filled d bands of Cu too high, so any transitions from them begin too low, in a true metal by some tenths of an eV.", "The lowest plasmon is taken as the first energy at which ε₁ rises through zero with an ε₂ under 2, or under 5 if that zero is sharp. The strongest peak of energy loss can lie far higher. Over 8 eV ε₁ often grazes zero, so the plasmon can be many eV wide, and another zero could have counted. Its energy hasn't been tested against measurement."], "structure": {"cell": {"a": 6.667}, "sites": [["Y", "4a", 0, 0, 0], ["Sc", "4b", 0.5, 0.5, 0.5], ["Ir", "4c", 0.25, 0.25, 0.25], ["Cu", "4d", 0.75, 0.75, 0.75]], "relaxed_in": "r²SCAN", "starting_structure": "a calculated one from the Alexandria database"}, "values": {"unscreened_plasma_energy_of_free_electrons_eV": 5.03, "lowest_plasmon_eV": 12.7, "interband_onset_eV": null, "reflectance_percent": {"450 nm": 37, "550 nm": 46, "633 nm": 45, "650 nm": 46}, "permittivity_at_633_nm": {"ε1": -0.45, "ε2": 12}, "interband_ε2": {"0.5 eV": 50, "0.75 eV": 57, "1 eV": 19, "1.25 eV": 12, "1.5 eV": 11, "2 eV": 11, "3 eV": 8.5, "5 eV": 13}, "plasmonic_quality_−ε1/ε2_at_633_nm": 0.04, "colour_CIELAB": {"L*": 72, "a*": -3, "b*": 9, "C*": 9}, "sunlight_absorbed_by_an_opaque_piece_percent": 43, "daylight_through_a_10_nm_film_percent": 37, "absorption_of_a_small_sphere_in_water_um2_per_um3": {"400 to 700 nm": 21, "700 to 1350 nm": 8.6}, "mean_interband_ε2_from_800_to_2500_nm": 28}, "ground_state": {"method": "r²SCAN", "program": "dft", "energy_above_hull_meV_per_atom": 58, "magnetic_order": "none"}, "notes_on_the_results": {"notes": ["The mean ε₁ first rises through zero at 2.02 eV, but with an ε₂ of 11 that is too damped to count as a plasmon. The lowest zero that is sharp, or has little loss, is the plasmon at 12.70 eV.", "Up to 8 eV, the mean ε₂ of the transitions between bands has local peaks of 15 at 4.6 eV and 8.3 at 6.5 eV. It is already over 1 at 0.3 eV, the lowest energy that is looked at, so no onset is given. A clear window, in which it stays under 1 just above the plasmon, is looked for only where the plasmon lies under 5 eV.", "Between 0.5 and 5 eV, a small sphere of it in water absorbs with its most prominent peak at 3.60 eV, where its cross-section for each volume is 26 μm² per μm³ and ε is 4.0 + 8.2i. By 5 eV that cross-section has risen further, to 41. The sphere's plasmon needs ε₁ near −3.5 and a small ε₂."]}, "run_times": {"this_property": ["r²SCAN single point with independent-particle optics (4 atoms, 9×9×9 k-mesh, 68 bands, k·p interpolation between the k-points): 37 s on 4 vCPUs (AMD EPYC)."]}}